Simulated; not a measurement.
{"formula": "InBi2", "space_group": "P2_1/m", "property": "electric field gradients and quadrupole couplings", "method": {"name": "r²SCAN+rVV10", "program": "dft", "known_error": "In our tests on 74 crystals, 83 quadrupole couplings of various elements lay typically 10% from the measured ones, and within 25% four times in five, though small ones can be far off."}, "notes": ["The gradients are for atoms at rest. Vzz is the tensor's principal value of largest size. A coupling is the size of eQVzz/h, for the isotope's tabulated quadrupole moment Q (Stone, IAEA, INDC(NDS)-0833, 2021, and for Bi arXiv:2503.19488). A site's number counts its element's sites in the structure's order. The gradients are calculated with harder PAW data than usual, which can change the gradients at elements other than Bi by about a tenth.", "Spin–orbit coupling is left out, which can move the gradients at and beside In and Bi. In our tests it moved some heavy elements' by next to nothing, and Bi's in Bi₂Se₃ by over half."], "caution": "Some of these results are doubtful; see the notes after them.", "structure": {"cell": {"a": 4.931, "b": 4.452, "c": 8.803, "beta": 98.5}, "sites": [["In", "2e", 0.0046, 0.25, 0.1627], ["Bi", "2e", 0.5722, 0.25, 0.8695], ["Bi", "2e", 0.7875, 0.25, 0.4626]], "relaxed_in": "r²SCAN+rVV10", "starting_structure": "a calculated one from the Alexandria database"}, "values": {"sites": {"In": {"Vzz_1e21_V_per_m2": 6.76, "asymmetry": 0.93, "isotope": "115In", "quadrupole_coupling_size_MHz": 126, "highest_NQR_line_MHz": 19.5}, "Bi1": {"Vzz_1e21_V_per_m2": -27.7, "asymmetry": 0.31, "Vzz_axis": "at 34° to its shortest bond (to In)", "isotope": "209Bi", "quadrupole_coupling_size_MHz": 283, "highest_NQR_line_MHz": 46.8}, "Bi2": {"Vzz_1e21_V_per_m2": -15.0, "asymmetry": 0.43, "Vzz_axis": "towards a neighbouring In", "isotope": "209Bi", "quadrupole_coupling_size_MHz": 153, "highest_NQR_line_MHz": 25.2}}}, "ground_state": {"method": "r²SCAN+rVV10", "program": "dft", "energy_above_hull_meV_per_atom": 61, "magnetic_order": "none"}, "notes_on_the_results": {"notes": ["By Löwdin's projections, Bi1's p orbital along the axis of Vzz holds 1.11 electrons, and the two across it 1.00 each on average; Bi2's p orbital along the axis of Vzz holds 1.09 electrons, and the two across it 1.01 each on average. These counts move charge from anions to cations, so they compare only between sites with like neighbours, and to about 0.03 electron. In our tests an imbalance of under 0.2 electron followed the gradient poorly.", "At In, a coarser mesh of k-points may change the gradient by up to a quarter, or by 0.04 × 10²¹ V/m² where it is small.", "Where the asymmetry is near 1, Vzz's sign and axis say little."]}, "run_times": {"this_property": ["r²SCAN+rVV10 single point with electric field gradients, 2 runs (6 atoms, 800 eV cutoff): 28 s (924 k-points) and 45 s (2,184 k-points) on 16 vCPUs (AMD EPYC).", "r²SCAN+rVV10 single point (6 atoms, 480 k-points): 6 s on 16 vCPUs (AMD EPYC).", "Together these used 21 vCPU-minutes."]}}